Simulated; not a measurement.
{"material": "amorphous SiO₂/largely crystalline HfO₂ with an oxide layer of 50% Be and 50% Ce", "family": "dipole layers between amorphous silica and largely crystalline hafnia", "design": {"dopant": "Be", "codopant": "Ce", "share": 50}, "added_cations_1e14_per_cm2": {"Be": 3.63, "Ce": 3.63}, "method": "Learned potentials made this structure. NEP89 quenched the two films, and PET-MAD relaxed them, and then, with every mass set to 25 u, melted the middle of the stack at 5000 K, held it at 3200 K for 4.5 ps, cooled it to 1400 K in 9 ps and then to 100 K, and relaxed it. r²SCAN at 500 eV (PAW, Γ point, dipole correction) then relaxed it for up to 12 steps, towards 0.12 eV/Å. Atoms tagged 0 stayed where the potentials put them, and those tagged 2 moved as one body. The undoped stacks' and crystalline oxides' values were calculated beforehand in the DFT code, with the same PAW files. A threshold shift is the vacuum step of a blank, which is the same stack with a layer of HfO₂, less this stack's.", "check_against_measurements": "This method missed its check: for six elements, differences between mean shifts were 0.32 V off, where 0.25 was allowed and predicting no change gives 0.44. That supports a large change's direction, and not its size. The other quantities are unchecked. No measured shift was compared for Be. No measured shift was compared for Ce.", "limits": "There is no silicon channel, gate metal or fixed charge, and the layer was put at the interface by hand. The potentials have no explicit long-range electrostatics. PET-MAD's energies favour large dipoles more than r²SCAN's do, so it probably exaggerates differences between layers. The slab's free faces can set its gap. The melt's height is fixed by an assumed volume for each oxide, which the added thickness mostly repeats.", "note": "This is one small glass. Its step scatters from glass to glass by 0.6 to 1.2 V, depending on the layer, so only the mean of many is a prediction. A state's shares are as the DFT code divides it among the atoms, and another division would give other shares.", "zero_of_the_shifts": "The blank only adds HfO₂ to HfO₂, which should shift nothing, yet its vacuum step lies 0.26 ± 0.05 V from that of the stack with no layer, for an unknown cause. So the zero of these shifts is unsure by about that much, and those from the blank were mostly more negative than the measured ones.", "threshold_shift_of_all_cells_V": {"mean": -0.338, "standard_error": 0.061, "cells": 125, "mean_from_the_stack_with_no_layer": -0.088}, "r2SCAN": {"vacuum_step_hafnia_less_silica_eV": -0.64, "slab_gap_eV": 0.915, "highest_filled_state_shares": {"Si": 0.0, "O": 0.93, "Hf": 0.04, "Be": 0.02, "Ce": 0.01}, "lowest_empty_state_shares": {"Si": 0.0, "O": 0.03, "Hf": 0.0, "Be": 0.0, "Ce": 0.97}, "threshold_shift_V": -0.627, "largest_force_left_eV_per_angstrom": 0.086, "dopants": {"Be": {"effective_coordination_number": 2.97, "oxygen_bond_angstrom": 1.549, "share_of_its_oxygens_on_Si": 0.5, "share_of_its_oxygens_on_Hf": 0.58}, "Ce": {"effective_coordination_number": 4.24, "oxygen_bond_angstrom": 2.192, "share_of_its_oxygens_on_Si": 0.59, "share_of_its_oxygens_on_Hf": 0.53}}, "Si_O_Si_bridges": 40, "oxygens_on_one_Si": 16, "O_O_bonds": 0}, "structure_from_the_learned_potentials": {"cell_angstrom": [10.5, 10.5, 29.0], "elements": "Si O Si O O O O O O Si O O Si O O O Si O O O Si O O O Si O O O O O Si O Si Si Si Si Si Si O O O O O Si Si O O O Si O O Si O Si Si O O Si O Si O O O O Si O O O O O Si O O O O Hf O O O O Hf O O Hf O Hf Hf O O O O O Hf O Hf O Hf O Hf Hf Hf O Hf O Hf O Hf O Hf O O Hf O O Hf O Hf O O O O O O Hf Hf Hf Hf O O O O Hf O O O O O O O O O Hf O O Be O Be Ce O O Ce Ce O O O O O Be O Ce O Be O O", "tags": "11010110011110111000000011111010111100011100100100101001100110111001000112222112122212121111211211121212221122211211221112111221122222221111221211111111111111111111", "positions_angstrom": [[7.933, 6.958, 13.928], [2.607, 1.657, 17.885], [9.562, 9.841, 6.722], [0.246, 9.403, 12.371], [8.583, 8.67, 6.114], [6.684, 7.989, 13.728], [7.204, 10.169, 9.964], [3.155, 3.699, 8.278], [9.185, 4.072, 6.018], [4.509, 4.018, 10.834], [3.127, 0.514, 9.956], [9.501, 0.56, 10.858], [7.562, 8.609, 9.887], [2.905, 9.26, 8.01], [4.716, 6.994, 12.472], [5.514, 3.537, 9.678], [2.588, 9.5, 9.622], [1.441, 1.63, 7.713], [7.373, 2.01, 6.197], [2.531, 6.176, 7.727], [7.741, 3.559, 6.649], [5.068, 5.57, 8.007], [2.299, 7.861, 5.787], [6.284, 1.317, 8.469], [2.529, 1.682, 10.927], [1.457, 2.648, 10.042], [9.126, 8.475, 10.37], [3.638, 5.275, 10.195], [8.982, 10.318, 14.369], [8.574, 0.166, 7.739], [2.445, 1.464, 16.285], [7.752, 3.458, 8.304], [5.741, 8.274, 12.391], [6.755, 2.64, 9.272], [6.43, 4.667, 13.226], [7.873, 0.677, 11.037], [7.122, 0.737, 7.212], [2.515, 6.272, 6.11], [0.587, 4.054, 7.733], [2.082, 0.978, 12.312], [3.124, 8.377, 10.645], [7.67, 5.75, 12.821], [2.121, 0.061, 5.809], [1.067, 1.28, 6.144], [9.977, 9.252, 13.824], [4.037, 5.784, 5.633], [10.129, 0.573, 5.81], [0.968, 9.576, 9.839], [3.575, 5.255, 8.562], [0.416, 9.106, 7.234], [9.045, 1.651, 17.748], [7.108, 8.424, 6.813], [0.681, 1.67, 19.917], [5.492, 5.781, 6.447], [1.964, 9.177, 6.684], [6.576, 7.989, 11.021], [4.734, 9.512, 12.723], [1.657, 3.068, 8.449], [7.347, 8.009, 8.373], [2.29, 4.209, 15.902], [10.491, 5.232, 13.46], [6.373, 9.893, 6.654], [5.691, 5.276, 14.504], [7.334, 3.354, 13.348], [10.23, 9.605, 10.835], [0.985, 2.749, 5.435], [1.237, 5.369, 5.562], [7.594, 2.239, 10.605], [6.233, 7.219, 6.181], [6.572, 4.59, 6.121], [0.334, 4.105, 6.132], [9.305, 7.754, 13.58], [9.534, 6.756, 17.821], [2.355, 8.129, 21.744], [0.592, 3.196, 23.56], [4.104, 7.015, 22.031], [5.849, 5.609, 21.545], [2.425, 9.152, 18.373], [4.08, 1.14, 19.977], [7.608, 0.389, 23.496], [5.851, 0.207, 19.421], [4.1, 3.2, 23.558], [0.598, 0.386, 23.502], [4.097, 1.764, 22.033], [8.294, 3.935, 16.682], [0.604, 7.012, 22.038], [7.845, 8.067, 17.989], [7.595, 3.198, 23.555], [2.608, 5.403, 14.84], [0.31, 4.226, 19.014], [6.964, 6.218, 17.612], [8.333, 6.289, 15.332], [9.346, 4.348, 23.133], [7.337, 0.305, 12.451], [7.294, 2.798, 18.098], [2.342, 0.352, 21.548], [9.31, 0.28, 19.311], [0.485, 6.85, 19.938], [5.987, 5.486, 19.35], [2.346, 4.347, 23.133], [2.2, 0.381, 19.441], [5.847, 2.88, 21.738], [0.59, 8.137, 18.404], [4.096, 5.639, 23.499], [0.594, 1.762, 22.031], [4.11, 8.447, 23.56], [3.791, 7.798, 17.647], [1.752, 7.187, 16.929], [5.849, 4.349, 23.127], [7.603, 8.448, 23.557], [5.854, 8.132, 21.736], [9.372, 5.511, 19.437], [3.033, 4.409, 17.325], [9.347, 5.608, 21.552], [4.209, 6.681, 14.585], [7.589, 9.558, 19.417], [9.357, 9.6, 23.129], [9.357, 8.13, 21.744], [5.677, 4.043, 17.822], [6.043, 1.191, 17.659], [3.427, 0.345, 15.646], [0.608, 8.445, 23.565], [7.612, 6.841, 19.917], [5.55, 10.204, 16.173], [9.928, 2.63, 16.163], [7.599, 1.764, 22.027], [5.856, 9.597, 23.128], [4.183, 4.21, 19.892], [5.016, 9.346, 18.194], [5.851, 0.355, 21.545], [7.595, 5.641, 23.505], [7.603, 7.015, 22.032], [4.1, 0.389, 23.501], [2.345, 2.876, 21.748], [9.352, 0.355, 21.541], [2.34, 5.604, 21.549], [4.427, 6.864, 19.344], [0.676, 4.259, 16.118], [6.984, 8.887, 16.476], [2.59, 7.634, 13.335], [0.598, 5.637, 23.51], [2.355, 9.598, 23.133], [0.726, 8.894, 14.814], [9.346, 2.882, 21.739], [7.595, 0.347, 13.945], [6.483, 0.699, 14.896], [4.539, 4.77, 17.121], [0.551, 6.606, 15.056], [0.864, 1.242, 16.059], [7.505, 1.566, 19.861], [9.316, 3.748, 12.706], [2.309, 3.975, 19.486], [4.247, 8.471, 15.544], [7.727, 4.229, 19.487], [3.649, 2.775, 11.333], [0.485, 9.686, 19.777], [5.362, 4.525, 12.056], [3.329, 7.53, 11.903], [9.533, 9.303, 17.818], [2.763, 9.841, 13.645], [2.826, 2.791, 15.384], [7.75, 5.433, 16.506], [9.694, 2.542, 14.223], [4.503, 6.205, 16.58]]}, "structure_after_r2SCAN": {"cell_angstrom": [10.5, 10.5, 29.0], "elements": "Si O Si O O O O O O Si O O Si O O O Si O O O Si O O O Si O O O O O Si O Si Si Si Si Si Si O O O O O Si Si O O O Si O O Si O Si Si O O Si O Si O O O O Si O O O O O Si O O O O Hf O O O O Hf O O Hf O Hf Hf O O O O O Hf O Hf O Hf O Hf Hf Hf O Hf O Hf O Hf O Hf O O Hf O O Hf O Hf O O O O O O Hf Hf Hf Hf O O O O Hf O O O O O O O O O Hf O O Be O Be Ce O O Ce Ce O O O O O Be O Ce O Be O O", "tags": "11010110011110111000000011111010111100011100100100101001100110111001000112222112122212121111211211121212221122211211221112111221122222221111221211111111111111111111", "positions_angstrom": [[7.974, 6.984, 13.887], [2.694, 1.662, 17.793], [9.562, 9.841, 6.722], [0.264, 9.453, 12.33], [8.583, 8.67, 6.114], [6.672, 7.953, 13.698], [7.217, 10.183, 9.949], [3.155, 3.699, 8.278], [9.185, 4.072, 6.018], [4.538, 4.039, 10.811], [3.183, 0.56, 9.945], [9.508, 0.621, 10.802], [7.598, 8.631, 9.87], [2.905, 9.26, 8.01], [4.729, 6.986, 12.374], [5.464, 3.512, 9.61], [2.606, 9.556, 9.609], [1.441, 1.63, 7.713], [7.373, 2.01, 6.197], [2.531, 6.176, 7.727], [7.741, 3.559, 6.649], [5.068, 5.57, 8.007], [2.299, 7.861, 5.787], [6.284, 1.317, 8.469], [2.568, 1.716, 10.922], [1.475, 2.662, 10.042], [9.173, 8.525, 10.319], [3.643, 5.287, 10.191], [9.103, 10.468, 14.346], [8.574, 0.166, 7.739], [2.576, 1.494, 16.194], [7.752, 3.458, 8.304], [5.764, 8.258, 12.341], [6.736, 2.644, 9.26], [6.533, 4.684, 13.145], [7.885, 0.701, 11.015], [7.122, 0.737, 7.212], [2.515, 6.272, 6.11], [0.587, 4.054, 7.733], [2.103, 0.995, 12.288], [3.109, 8.416, 10.62], [7.753, 5.794, 12.747], [2.121, 0.061, 5.809], [1.067, 1.28, 6.144], [10.024, 9.331, 13.799], [4.037, 5.784, 5.633], [10.129, 0.573, 5.81], [0.992, 9.683, 9.809], [3.575, 5.255, 8.562], [0.416, 9.106, 7.234], [9.139, 1.605, 17.611], [7.108, 8.424, 6.813], [0.781, 1.609, 19.79], [5.492, 5.781, 6.447], [1.964, 9.177, 6.684], [6.639, 7.982, 11.002], [4.762, 9.496, 12.673], [1.657, 3.068, 8.449], [7.347, 8.009, 8.373], [2.378, 4.226, 15.809], [10.561, 5.349, 13.37], [6.373, 9.893, 6.654], [5.759, 5.273, 14.404], [7.461, 3.387, 13.281], [10.252, 9.674, 10.8], [0.985, 2.749, 5.435], [1.237, 5.369, 5.562], [7.554, 2.253, 10.602], [6.233, 7.219, 6.181], [6.572, 4.59, 6.121], [0.334, 4.105, 6.132], [9.297, 7.863, 13.582], [9.637, 6.724, 17.69], [2.456, 8.045, 21.625], [0.693, 3.111, 23.44], [4.205, 6.931, 21.912], [5.95, 5.525, 21.426], [2.534, 9.109, 18.25], [4.181, 1.057, 19.85], [7.709, 0.304, 23.377], [5.973, 0.151, 19.326], [4.201, 3.115, 23.438], [0.699, 0.302, 23.383], [4.199, 1.68, 21.914], [8.391, 3.902, 16.556], [0.705, 6.928, 21.918], [7.928, 8.035, 17.872], [7.697, 3.114, 23.436], [2.68, 5.42, 14.744], [0.375, 4.166, 18.857], [7.049, 6.186, 17.501], [8.406, 6.259, 15.248], [9.447, 4.264, 23.013], [7.405, 0.274, 12.433], [7.383, 2.755, 17.968], [2.443, 0.268, 21.428], [9.414, 0.238, 19.191], [0.593, 6.772, 19.81], [6.082, 5.415, 19.254], [2.447, 4.263, 23.014], [2.301, 0.335, 19.331], [5.949, 2.796, 21.618], [0.677, 8.096, 18.315], [4.197, 5.555, 23.38], [0.695, 1.678, 21.911], [4.211, 8.363, 23.44], [3.918, 7.773, 17.584], [1.812, 7.155, 16.783], [5.95, 4.265, 23.008], [7.704, 8.364, 23.438], [5.955, 8.048, 21.617], [9.475, 5.454, 19.312], [3.098, 4.431, 17.244], [9.448, 5.524, 21.433], [4.286, 6.693, 14.517], [7.706, 9.51, 19.306], [9.458, 9.516, 23.009], [9.458, 8.046, 21.625], [5.764, 4.0, 17.68], [6.129, 1.136, 17.565], [3.556, 0.361, 15.573], [0.71, 8.361, 23.446], [7.707, 6.78, 19.798], [5.68, 10.19, 16.084], [10.026, 2.608, 16.053], [7.7, 1.68, 21.907], [5.958, 9.513, 23.008], [4.319, 4.141, 19.794], [5.201, 9.237, 18.1], [5.952, 0.271, 21.426], [7.696, 5.556, 23.385], [7.705, 6.931, 21.913], [4.202, 0.304, 23.382], [2.446, 2.792, 21.628], [9.453, 0.271, 21.422], [2.441, 5.52, 21.43], [4.497, 6.792, 19.256], [0.766, 4.243, 15.987], [7.134, 8.878, 16.323], [2.638, 7.683, 13.314], [0.699, 5.553, 23.39], [2.456, 9.514, 23.014], [0.784, 8.944, 14.76], [9.447, 2.798, 21.62], [7.692, 0.425, 13.912], [6.575, 0.772, 14.845], [4.617, 4.746, 17.022], [0.61, 6.635, 15.02], [1.008, 1.27, 15.895], [7.603, 1.512, 19.732], [9.419, 3.826, 12.592], [2.419, 3.935, 19.395], [4.323, 8.479, 15.476], [7.811, 4.172, 19.358], [3.66, 2.829, 11.366], [0.59, 9.63, 19.662], [5.518, 4.54, 11.935], [3.349, 7.586, 11.872], [9.635, 9.267, 17.704], [2.795, 9.865, 13.636], [2.982, 2.825, 15.309], [7.829, 5.394, 16.412], [9.837, 2.623, 14.093], [4.59, 6.185, 16.482]]}, "run_times": ["melt and quench of 2 cells with the learned potential PET-MAD, 64 runs (164 atoms): 2,115 to 5,025 s each on 4 vCPUs (AMD EPYC, Intel Xeon).", "r²SCAN relaxation, 128 runs (164 atoms): 393 to 2,494 s each on 16 vCPUs (AMD EPYC, Intel Xeon).", "HSE06 single point, 4 runs (164 atoms): 397 to 763 s each on 16 vCPUs (AMD EPYC)."]}